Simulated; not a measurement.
{"property": "binding of a point defect to a dislocation", "host": "AlAs", "host_structure": "zinc-blende", "dislocation": "90° Shockley partial", "burgers_vector": "1/6⟨112⟩, 2.32 Å long", "line": "⟨110⟩", "glide_plane": "{111}", "core": "As core", "form": "glide set, with the double-period reconstruction", "defect": "Ga in place of Al", "series": ["Substitutes for Al, and its vacancy, at the 90° Shockley partial (As core; double period) in AlAs, by defect", "Ga in place of Al at the dislocations of AlAs, by dislocation"], "definition": "The defect's energy in the perfect crystal less that at its best place found at the core, each over the same cell without it, so that a positive value means attraction. The defect is defined by the atoms added and removed, and may take any shape. The main value has the Fermi level at the middle of each method's own gap, and on each side the charge that HSE06 makes stable there, among those found. The cores' own bands keep their filling.", "cell": "A periodic cell of 576 atoms, 16.1 Å long along the line, has two straight dislocations of opposite sign, joined by a ribbon of intrinsic stacking fault. Each lies 20 Å from the nearest other, and the cell was strained to cancel its mean stress, except along the line. The two cores are chemically unlike, and can carry opposite charges, which shifts each one's electrostatic potential. One dislocation takes the defect.", "method": "Plane-wave PAW DFT in our DFT code, at 0 K, with no vibrations or spin–orbit coupling. Every run has a cutoff of 330 eV (the middle of its fade, and below the program's default for many elements), with our DFT code's larger frozen core for As, and Gaussian smearing of 0.01 eV. r²SCAN relaxed the structures, at its own lattice. The values in HSE06 and a dielectric-dependent r²SCAN hybrid (12.1% exact exchange, which is 1/ε∞ in r²SCAN) are single points on those. Each supercell's energy follows our DFT code's search for lower electronic states, magnetic ones included. The reference is a perfect supercell of 576 atoms with the same length along the line. Forces are under 0.02 eV/Å, at the k-point (¼, ¼, ¼). Charged cells have Kumagai and Oba's correction, with r²SCAN's static permittivity (a mean of 10.3), and the two cells are aligned by the potential at the atoms farthest from the cores. A charge counts only where our own test finds its carriers bound to the defect, and not spread through the cell or along a core. A carrier that only a hybrid's own relaxation would trap is missed.", "search": "At the core the learned potential PET-MAD made 65 relaxations, from unlike sites and from random leaps. At each charge of the main search another learned potential relaxed 45 starts. DFT relaxed 25 structures: the lowest of those and some sites picked for their strain or bonding, and at other charges its own lowest and some with a bond opened. The perfect crystal was searched likewise, with 3 in DFT.", "known_errors": "This kind of calculation missed its small check against measurements. In Si, r²SCAN binds neutral O 44% and neutral B 90% more strongly than measured, and neutral Au 53% more weakly, though measurements average over sites. A weaker check of sites, mostly against images of nitride alloys, passed with 9 of 10: in eight cases in GaN, AlN and diamond (four from one experiment) r²SCAN puts the solute on the observed side of the core, as its size alone would, and in GaN it picks the dislocation that gathers more Al, but not the one that gathers more Mg. Binding energies in other hosts, and the charge levels, are unchecked. In 15 repeats, a cell with 1.8 times the atoms changed r²SCAN's binding by 0.025 eV (3%) on average, and by up to 0.08 eV (20%) for a charged dopant in GaAs. In 5, a longer line changed it by 0.016 eV (1%) on average. In 29 random cases, two searches from different seeds, one twice as wide and neither with exchanges of atoms, gave main values within 0.05 eV in 25. For a vacancy and an interstitial in SiC they differed by 0.6 and 0.7 eV (19 and 66%). In 6 cases the energy at some charge differed by over 0.1 eV, so the other charges and the levels are less sure. On 67 bindings in 14 semiconductors, r²SCAN in VASP differed by 0.024 eV (2%) on average, and at most by 0.18 eV (43%), for Cu in InP. That leaves out five in which VASP ended in another spin state, and those in which it gave no value. In 58 tests of r²SCAN, PBEsol and RPBE on small cells, these settings gave forces within 0.5% of those at 600 eV with the default cores.", "charge": {"at_the_core": 0, "in_the_perfect_crystal": 0}, "binding_energy_eV": {"r²SCAN": 0.04, "HSE06": 0.03, "dielectric-dependent r²SCAN hybrid": 0.04}, "by_charge": {"+2": {"r²SCAN at the core": "changes the other dislocation's bonds, probably by passing carriers to it", "r²SCAN in the perfect crystal": "leaves holes in a band"}, "0": {"r²SCAN at the core": "4 As at 2.41–2.52 Å, 0.0 μB", "r²SCAN in the perfect crystal": "4 As at 2.46 Å, 0.0 μB", "binding_eV": {"r²SCAN": 0.04, "HSE06": 0.03}}, "−2": {"r²SCAN at the core": "4 As at 2.42–2.52 Å, 0.0 μB, but not stable while the clean core is neutral, so the core itself may hold these carriers", "r²SCAN in the perfect crystal": "leaves electrons in a band"}, "−3": {"r²SCAN at the core": "4 As at 2.42–2.53 Å, 1.0 μB, but not stable while the clean core is neutral, so the core itself may hold these carriers", "r²SCAN in the perfect crystal": "not calculated"}}, "charge_levels": {"about": "Transitions between the charges that count, in eV above the perfect crystal's valence edge, so with no shallow, hydrogen-like ones. HSE06 has only the charges that r²SCAN makes stable, or nearly so, in or near its gap, at the core or in the crystal. The core's are given only within the window in which the clean core stays neutral, as judged by the clean array's bands and by opening a bond to trap two carriers. Here it's narrowed by a deeper trap, which separate runs found by relaxing a guest's charged form without the guest.", "r²SCAN": {"crystal's_gap": 1.81, "in_the_perfect_crystal": "none found", "window": [0.78, 0.96], "at_the_core": "none found", "binding_eV_with_the_Fermi_level_at_the_window's_ends": [0.04, 0.04]}, "HSE06": {"crystal's_gap": 2.09, "in_the_perfect_crystal": "none found", "window": [0.77, 1.23], "at_the_core": "none found", "binding_eV_with_the_Fermi_level_at_the_window's_ends": [0.03, 0.03]}}, "by_place": {"about": "r²SCAN's binding at each unlike place that it relaxed, with the charge 0 there and in the perfect crystal. It leaves out 2 where the defect didn't hold that charge or the other dislocation changed, which may be lower.", "columns": ["x from the core's middle (Å)", "y", "the clean site's volume (% over the crystal's)", "nearest atoms", "binding (eV)"], "rows": [[0.3, -2.8, -1.0, "4 As at 2.41–2.52 Å", 0.04], [3.6, -2.9, -2.1, "4 As at 2.42–2.48 Å", 0.04], [1.0, 0.6, 2.5, "4 As at 2.45–2.53 Å", 0.03], [-2.1, -6.2, -3.6, "4 As at 2.42–2.44 Å", 0.0], [4.2, 0.6, 5.1, "4 As at 2.42–2.57 Å", 0.0], [-11.3, -9.3, 0.0, "4 As at 2.46–2.47 Å", 0.0, "between the dislocations"]]}, "structures_in_r²SCAN": {"about": "Of the main states. Atoms are given in Å from the guest, with z along the line, and at the core y normal to {111}. The crystal's nearest neighbours are 2.46 Å apart. A Löwdin charge depends on its basis, and suits only a comparison of the two places.", "clean_core": {"period_ang": 8.03, "in_8.03_ang_of_line": {"rings_of_3_4_5_or_7_atoms": {"5": 4, "7": 8}, "atoms_without_their_four_usual_neighbours": {"As bonded to 3 Al and 1 As": 4}}, "shortest_and_longest_bonds_ang": {"Al–As": [2.39, 2.56], "As–As": [2.51, 2.51]}, "least_and_greatest_bond_angle_deg": [94, 133]}, "at_the_core": {"ang_from_the_core's_middle": 2.9, "side": "the extra half-plane's (compressed)", "clean_site's_Voronoi_volume_percent_over_the_crystal's": -1.0, "clean_site's_neighbours": {"As": 4}, "nearest_atoms": "4 As at 2.41–2.52 Å", "ang_off_its_site": 0.0, "host_atoms_that_moved_over_0.3_bonds": 0, "Lowdin_charge_e": 0.1, "moment_added_to_the_cell_muB": 0.0, "atoms": ["Ga 0.00 0.00 0.00", "As 0.98 -0.85 2.03", "As -2.32 -0.72 -0.21", "As 0.99 -0.84 -2.07", "As 0.55 2.41 0.51", "Al 3.23 -0.02 1.79", "Al -3.42 0.09 1.79", "Al 3.20 0.08 -2.23", "Al 1.01 -3.29 1.89", "Al 0.67 3.48 -1.78", "Al -2.38 -3.19 -0.21", "Al -0.22 -0.02 -3.99", "As 2.85 2.41 1.52", "Al -0.22 -0.02 4.03", "Al 1.02 -3.28 -2.15", "Al -3.45 -0.01 -2.26", "Al -0.84 3.43 2.25", "As -0.73 2.40 -3.46", "As -3.07 2.55 1.71"]}, "in_the_perfect_crystal": {"nearest_atoms": "4 As at 2.46 Å", "ang_off_its_site": 0.0, "host_atoms_that_moved_over_0.3_bonds": 0, "Lowdin_charge_e": 0.12, "moment_added_to_the_cell_muB": 0.0, "relaxation_volume_from_the_cell's_pressure_ang3": -0.2, "atoms": ["Ga 0.00 0.00 0.00", "As 0.00 2.46 0.00", "As -2.32 -0.82 0.00", "As 1.16 -0.82 -2.01", "As 1.16 -0.82 2.01", "Al 2.32 3.28 0.00", "Al 3.48 0.00 -2.01", "Al 3.48 0.00 2.01", "Al 1.16 -3.28 -2.01", "Al 1.16 -3.28 2.01", "Al -1.16 3.28 2.01", "Al -3.48 0.00 2.01", "Al -2.32 -3.28 0.00", "Al -1.16 3.28 -2.01", "Al -3.48 0.00 -2.01", "Al 0.00 0.00 -4.02", "Al 0.00 0.00 4.02"]}}, "run_times": ["r²SCAN relaxation of the host alone in the dipole's cell, with a search for lower electronic states, in our DFT code (576 atoms): 30 s on one H100.", "a search of a defect's sites and shapes, with the learned potential PET-MAD, 2 runs (576 atoms): 207 to 235 s each on 16 vCPUs (AMD EPYC).", "r²SCAN relaxation of the defect in the dipole's cell, with a search for lower electronic states, in our DFT code, 25 runs (576 atoms): 28 to 243 s each on one H100.", "relaxations with a learned potential, and not DFT, 7 runs (576 atoms): 4 to 16 s each on one shared H100.", "r²SCAN relaxation of the host after the guest has left, in the dipole's cell, with a search for lower electronic states, in our DFT code, 4 runs (576 atoms): 209 to 218 s each on one H100.", "HSE06 single point of the defect in the dipole's cell, with a search for lower electronic states, in our DFT code, 4 runs (576 atoms): 50 to 52 s each on one H100.", "HSE06 single point of the host alone in the dipole's cell, with a search for lower electronic states, in our DFT code (576 atoms): 49 s on one H100.", "r²SCAN relaxation of carriers that the clean core traps, in the dipole's cell, with a search for lower electronic states, in our DFT code, 2 runs (576 atoms): 32 to 213 s each on one H100.", "HSE06 single point of carriers that the clean core traps, in the dipole's cell, with a search for lower electronic states, in our DFT code (576 atoms): 50 s on one H100.", "dielectric-dependent r²SCAN hybrid single point of the defect in the dipole's cell, with a search for lower electronic states, in our DFT code (576 atoms): 70 s on one H100.", "dielectric-dependent r²SCAN hybrid single point of the host alone in the dipole's cell, with a search for lower electronic states, in our DFT code (576 atoms): 77 s on one H100.", "r²SCAN relaxation of the host alone in the perfect supercell, with a search for lower electronic states, in our DFT code (576 atoms): 24 s on one H100.", "r²SCAN relaxation of the defect in the perfect supercell, with a search for lower electronic states, in our DFT code, 3 runs (576 atoms): 27 to 36 s each on one H100.", "HSE06 single point of the defect in the perfect supercell, with a search for lower electronic states, in our DFT code (576 atoms): 49 s on one H100.", "HSE06 single point of the host alone in the perfect supercell, with a search for lower electronic states, in our DFT code (576 atoms): 50 s on one H100.", "dielectric-dependent r²SCAN hybrid single point of the defect in the perfect supercell, with a search for lower electronic states, in our DFT code (576 atoms): 71 s on one H100.", "dielectric-dependent r²SCAN hybrid single point of the host alone in the perfect supercell, with a search for lower electronic states, in our DFT code (576 atoms): 72 s on one H100."]}